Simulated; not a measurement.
{"formula": "EuGe2VO7", "space_group": "C2", "property": "orbital make-up of the electronic states", "method": {"name": "r²SCAN+U (U = 1 eV on V), with Löwdin's projections of the states", "program": "our DFT code", "known_error": "In our tests on eleven compounds of Cr to Ni, VASP's U, which acts on other orbitals than our DFT code's, gave the d states 1 to 9 points more of the valence edge, in one made the lowest empty state another band's, and moved the d states' centre up by up to 0.4 eV and the anion's p down by up to 0.6 in the five where those were compared, while another choice of orbitals often changes a share by 10 to 60% of itself."}, "notes": ["Our DFT code projects the states on free atoms' orbitals, made orthogonal by Löwdin's method, and our own script averages over energy, so counts and shares are approximate.", "A shell's centre is the mean energy of the middle 80% of its filled states, over all its element's atoms, and its marks are the means around their 10% and 90% points. Its count includes its share of the bonds, so a formally empty shell has one too.", "What a shell has below the lowest energy that is counted, as in the 2s bands of N, O and F, is left out, so its count can be short.", "Energies are from the Fermi level, and states are counted down to −12 eV, or −17 for Ge 4s. A shell may have gaps between its marks, so its centre is a mean and needn't be a level. Weight in a distant band can pull a mark far out, and the centre too.", "The U lowers the filled states of the shell that it acts on and raises the empty ones, so these figures depend on its size.", "Densities of states are of both spins, and are converged to about 5%, except beside narrow peaks and in dips. Those at the Fermi level are averaged over about 0.1 eV, so beside a steep edge they take in its tail.", "The rest of the states lies in shells that aren't named, such as most elements' outer s, or in no orbital, as between the atoms. Most metals' empty p shells aren't projected on, so their neighbours' counts and shares take in part of that weight.", "The d shell of Eu is wide enough to take in part of the neighbours' states, so its weight in the filled states and at the Fermi level can be too high.", "These states are calculated without spin–orbit coupling, which would split Eu 4f.", "The remaining notes are on the crystal's structure and ground state.", "r²SCAN can make the volume of a compound of divalent Eu 5% too small. It also binds trivalent Eu too weakly, by about 0.6 eV for each Eu atom beyond its usual error, in our test against measurement.", "r²SCAN+U can choose the wrong magnetic order, or give one to a crystal that really has none."], "caution": "Some of these results are doubtful; see the notes after them.", "structure": {"cell": {"a": 6.864, "b": 8.564, "c": 4.79, "beta": 99.1}, "sites": [["Eu", "2a", 0, 0, 0], ["Ge", "4c", 0.2254, 0.2732, 0.4265], ["V", "2a", 0, 0.5965, 0], ["O", "2b", 0, 0.1883, 0.5], ["O", "4c", 0.1135, 0.7811, 0.257], ["O", "4c", 0.1898, 0.4441, 0.2295], ["O", "4c", 0.2129, 0.6205, 0.7893]], "relaxed_in": "r²SCAN+U (U = 1 eV on V)", "starting_structure": "a calculated one from the Alexandria database"}, "values": {"filled_shells": {"Eu 5d": {"electrons_per_atom": 1.0, "centre_eV": -4.65, "lower_mark_eV": -7.2, "upper_mark_eV": -2.8}, "Eu 4f": {"electrons_per_atom": 6.4, "centre_eV": -0.88, "lower_mark_eV": -1.5, "upper_mark_eV": -0.4}, "Ge 4s": {"electrons_per_atom": 0.5, "centre_eV": -8.99, "lower_mark_eV": -9.9, "upper_mark_eV": -6.7}, "Ge 4p": {"electrons_per_atom": 1.0, "centre_eV": -5.98, "lower_mark_eV": -7.2, "upper_mark_eV": -4.1}, "V 3d": {"electrons_per_atom": 3.0, "centre_eV": -3.0, "lower_mark_eV": -6.4, "upper_mark_eV": -0.2}, "O 2p": {"electrons_per_atom": 5.0, "centre_eV": -4.29, "lower_mark_eV": -7.2, "upper_mark_eV": -2.6}}, "states_at_the_fermi_level_per_eV_per_atom": 0.29, "mean_states_per_eV_per_atom_in_ranges_from_the_fermi_level": {"−1.5 to 0 eV": 0.49, "−0.3 to 0 eV": 0.31, "0 to 0.3 eV": 0.3, "0 to 1.5 eV": 0.12}, "shares_at_the_fermi_level_percent": {"Eu 4f": 59, "V 3d": 28, "O 2p": 11, "the rest": 1}, "states_at_the_fermi_level_per_eV_per_atom_of_its_element": {"Eu 5d": 0.016, "Eu 4f": 1.86, "Ge 4s": 0.003, "Ge 4p": 0.008, "V 3d": 0.88, "O 2p": 0.05}}, "ground_state": {"method": "r²SCAN+U", "program": "our DFT code", "energy_above_hull_meV_per_atom": 64, "magnetic_order": "ferromagnetic", "kind_of_order_is_decided_in_this_method": false}, "notes_on_the_results": {"notes": ["Averaged over about 0.1 eV, the curve that gives the ranges' means has 0.519 at its own Fermi level, so the figures at the Fermi level depend much on how the states are smeared and sampled.", "Within 1.5 eV of the Fermi level the density of states, per eV and atom and averaged over about 0.1 eV, is highest (1.24) at −1.15 eV. It stays above half of that from −1.28 to −1.02 eV. Unaveraged, it is under 0.002, as in a gap or a very light band, from about +0.22 to +1.02 eV.", "The remaining notes are on the crystal's structure and ground state.", "Its Eu has a moment of about 6 μB, which marks it as trivalent, or nearly so. The real trivalent ion has no moment in its ground state, since its orbital moment, which is left out here, cancels its spin. r²SCAN+U also puts its one empty majority-spin 4f level at or just above the Fermi level, which closes any real gap or makes it far too narrow.", "The magnetic order is undecided, since the lowest states are too close to rank with confidence.", "The electrons with a U may settle in several states, and this is the lowest that a search found in this cell.", "r²SCAN puts europium's filled 4f states too high, which often closes a gap, and then makes its magnetic order unreliable. In that functional the crystal's electrons nearly fill whole bands, so the real one may well be a semiconductor."]}, "run_times": {"this_property": ["Our DFT code, r²SCAN+U single point with density of states (11 atoms, 392 k-points, 2,366-point k-mesh for the density of states, spin-polarised): 5.7 min on 16 vCPUs (Intel Xeon)."]}}